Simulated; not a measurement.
{"series": "Capture at the (+1/0) level of W on a cation's site, in several hosts", "what_changes": "the host", "about": "These values are gathered from the members' own records, and the series may have further members that aren't given here. A pair of members is compared in the methods that have both. The methods disagree on it if two put it in opposite orders, each by more than any stated margin, and it's otherwise too close to tell if one is within that margin. Signs are counted likewise. A percentage is null where the mean size is within the margin. Agreement between methods doesn't show that they're right.", "quantities": [{"quantity": "the level above the valence band, in eV", "methods_and_checks": ["DFT, in supercells of 120 to 224 sites, with the screened hybrid HSE06, r²SCAN with 1/ε∞ of exact exchange (DD-r²SCAN), the middle-range hybrid HISS and plain r²SCAN. Each has its own band edges and its own curves, along the line between the two charges' minima. A small v is a vacancy. HSE06's levels passed their lab check, missing 55 measured ones, mostly in Si, Ge and GaN, by 0.13 eV on average (10% of the gap), while HISS's and r²SCAN's failed it. HSE06's differences within a host missed by 0.14 eV, nearly their own mean size, its only three in oxides were about 0.4 eV too shallow, and no gate oxide or silicon nitride was checked."], "members": [{"member": "W_Ga in zinc-blende GaAs", "note": "Its own record has further notes.", "HSE06": 0.92, "DD-r²SCAN": 0.97, "HISS": 1.07}, {"member": "W_In in zinc-blende InP", "HSE06": 1.19, "DD-r²SCAN": 1.26, "HISS": 1.38, "r²SCAN": 0.98}, {"member": "W_Cd in zinc-blende CdTe", "HSE06": 1.25, "DD-r²SCAN": 1.39, "HISS": 1.31}, {"member": "W_Ga in zinc-blende GaP", "HISS": 1.26, "r²SCAN": 0.82}, {"member": "W_Ti in rutile TiO₂", "note": "Its own record has further notes.", "HSE06": 3.13, "DD-r²SCAN": 3.16, "HISS": 3.38}, {"member": "W_Ge in rutile GeO₂", "note": "It's outside the gap in r²SCAN.", "HSE06": 3.37, "DD-r²SCAN": 3.82, "HISS": 3.85, "r²SCAN": 2.61}, {"member": "W_Ga in β-Ga₂O₃", "note": "It lies on site 2 of Ga's 2 kinds (6 O at a mean 2.00 Å in the crystal). Its own record has further notes. It's outside the gap in r²SCAN.", "HSE06": 4.03, "DD-r²SCAN": 4.6, "HISS": 4.6, "r²SCAN": 3.22}, {"member": "W_Zr in monoclinic ZrO₂", "HSE06": 3.54, "DD-r²SCAN": 3.79, "HISS": 3.95, "r²SCAN": 2.87}, {"member": "W_Al in wurtzite AlN", "note": "Its own record has further notes.", "HSE06": 4.07, "DD-r²SCAN": 4.52, "HISS": 4.53, "r²SCAN": 3.52}, {"member": "W_Hf in Hf₀.₅Zr₀.₅O₂ in hafnia's polar orthorhombic form, with Hf and Zr in alternate (001) planes", "HSE06": 3.45, "DD-r²SCAN": 3.69, "HISS": 3.87, "r²SCAN": 2.77}, {"member": "W_Hf in monoclinic HfO₂", "HSE06": 3.48, "DD-r²SCAN": 3.77, "HISS": 3.89, "r²SCAN": 2.8}, {"member": "W_Hf in polar orthorhombic HfO₂", "HSE06": 3.43, "DD-r²SCAN": 3.69, "HISS": 3.86, "r²SCAN": 2.74}, {"member": "W_Al in α-Al₂O₃", "note": "Its own record has further notes. ", "HSE06": 4.29, "DD-r²SCAN": 5.18, "HISS": 4.87, "r²SCAN": 3.57}]}, {"quantity": "the mean of the two charges' relaxation energies, in eV", "methods_and_checks": ["DFT, in supercells of 120 to 224 sites, with the screened hybrid HSE06, r²SCAN with 1/ε∞ of exact exchange (DD-r²SCAN), the middle-range hybrid HISS and plain r²SCAN. Each has its own band edges and its own curves, along the line between the two charges' minima. A small v is a vacancy. These missed their lab check: 20 in HSE06, mostly in GaN, were too large by 0.17 eV on average (53% of their mean), as an offset and not a factor, though changes within a host were good to 28%."], "members": [{"member": "W_Ga in zinc-blende GaAs", "note": "Its own record has further notes."}, {"member": "W_In in zinc-blende InP", "HSE06": 0.09, "DD-r²SCAN": 0.09, "HISS": 0.1}, {"member": "W_Cd in zinc-blende CdTe", "HSE06": 0.27, "DD-r²SCAN": 0.27, "HISS": 0.29}, {"member": "W_Ga in zinc-blende GaP", "HSE06": 0.09, "DD-r²SCAN": 0.09, "HISS": 0.09}, {"member": "W_Ti in rutile TiO₂", "note": "Its own record has further notes. HSE06's, DD-r²SCAN's and HISS's rest on an extended curve.", "HISS": 1.11}, {"member": "W_Ge in rutile GeO₂", "note": "r²SCAN's rests on an extended curve.", "HSE06": 0.84, "DD-r²SCAN": 0.9, "HISS": 0.93, "r²SCAN": 0.74}, {"member": "W_Ga in β-Ga₂O₃", "note": "It lies on site 2 of Ga's 2 kinds (6 O at a mean 2.00 Å in the crystal). Its own record has further notes. HSE06's and r²SCAN's rest on an extended curve.", "HSE06": 0.95, "DD-r²SCAN": 1.04}, {"member": "W_Zr in monoclinic ZrO₂", "HSE06": 0.97, "r²SCAN": 0.85}, {"member": "W_Al in wurtzite AlN", "note": "Its own record has further notes.", "HSE06": 0.97, "DD-r²SCAN": 1.03, "HISS": 1.04, "r²SCAN": 0.98}, {"member": "W_Hf in Hf₀.₅Zr₀.₅O₂ in hafnia's polar orthorhombic form, with Hf and Zr in alternate (001) planes", "HSE06": 0.94, "DD-r²SCAN": 0.97, "HISS": 1.03, "r²SCAN": 0.85}, {"member": "W_Hf in monoclinic HfO₂", "HSE06": 0.98, "DD-r²SCAN": 1.02, "r²SCAN": 0.9}, {"member": "W_Hf in polar orthorhombic HfO₂", "HSE06": 0.95, "HISS": 1.03}, {"member": "W_Al in α-Al₂O₃", "note": "Its own record has further notes. ", "HSE06": 1.11, "DD-r²SCAN": 1.16, "HISS": 1.19, "r²SCAN": 1.08}]}, {"quantity": "the classical barrier to capturing an electron, in eV, where the level is in the gap and the curves give one under 2.5", "methods_and_checks": ["DFT, in supercells of 120 to 224 sites, with the screened hybrid HSE06, r²SCAN with 1/ε∞ of exact exchange (DD-r²SCAN), the middle-range hybrid HISS and plain r²SCAN. Each has its own band edges and its own curves, along the line between the two charges' minima. A small v is a vacancy. These missed their lab check: half of 16 in HSE06 were 0.12 to 2.3 eV where the measured activation energy is under 0.09, so a high one doesn't show that the real capture is slow."], "members": [{"member": "W_Ga in zinc-blende GaAs", "note": "Its own record has further notes. HSE06's, HISS's and r²SCAN's rest on an extended curve.", "r²SCAN": 0.06}, {"member": "W_In in zinc-blende InP", "note": "DD-r²SCAN's rests on an extended curve.", "HSE06": 0.01, "DD-r²SCAN": 0.05, "r²SCAN": 0.0}, {"member": "W_Cd in zinc-blende CdTe", "note": "DD-r²SCAN's and HISS's rest on an extended curve.", "HSE06": 0.0, "DD-r²SCAN": 0.03, "r²SCAN": 0.04}, {"member": "W_Ga in zinc-blende GaP", "note": "HSE06's is over 2.5."}, {"member": "W_Ti in rutile TiO₂", "note": "Its own record has further notes. HSE06's, DD-r²SCAN's and HISS's rest on an extended curve.", "HSE06": 0.09, "DD-r²SCAN": 0.05, "HISS": 0.03}, {"member": "W_Ge in rutile GeO₂", "HSE06": 0.06, "DD-r²SCAN": 0.02, "HISS": 0.02}, {"member": "W_Ga in β-Ga₂O₃", "note": "It lies on site 2 of Ga's 2 kinds (6 O at a mean 2.00 Å in the crystal). Its own record has further notes.", "DD-r²SCAN": 0.0, "HISS": 0.02}, {"member": "W_Zr in monoclinic ZrO₂", "note": "DD-r²SCAN's, HISS's and r²SCAN's rest on an extended curve.", "r²SCAN": 0.06}, {"member": "W_Al in wurtzite AlN", "note": "Its own record has further notes. HSE06's is not found, as the level stops moving. DD-r²SCAN's and r²SCAN's rest on an extended curve."}, {"member": "W_Hf in Hf₀.₅Zr₀.₅O₂ in hafnia's polar orthorhombic form, with Hf and Zr in alternate (001) planes"}, {"member": "W_Hf in monoclinic HfO₂"}, {"member": "W_Hf in polar orthorhombic HfO₂"}, {"member": "W_Al in α-Al₂O₃", "note": "Its own record has further notes. "}]}, {"quantity": "the classical barrier to capturing a hole, in eV, where the level is in the gap and the curves give one under 2.5", "methods_and_checks": ["DFT, in supercells of 120 to 224 sites, with the screened hybrid HSE06, r²SCAN with 1/ε∞ of exact exchange (DD-r²SCAN), the middle-range hybrid HISS and plain r²SCAN. Each has its own band edges and its own curves, along the line between the two charges' minima. A small v is a vacancy. These missed their lab check: half of 16 in HSE06 were 0.12 to 2.3 eV where the measured activation energy is under 0.09, so a high one doesn't show that the real capture is slow."], "members": [{"member": "W_Ga in zinc-blende GaAs", "note": "Its own record has further notes. HSE06's is over 2.5."}, {"member": "W_In in zinc-blende InP", "note": "HSE06's is over 2.5."}, {"member": "W_Cd in zinc-blende CdTe", "note": "HSE06's, DD-r²SCAN's, HISS's and r²SCAN's rest on an extended curve."}, {"member": "W_Ga in zinc-blende GaP", "note": "HSE06's is over 2.5.", "r²SCAN": 1.83}, {"member": "W_Ti in rutile TiO₂", "note": "Its own record has further notes. HSE06's, DD-r²SCAN's and HISS's rest on an extended curve."}, {"member": "W_Ge in rutile GeO₂"}, {"member": "W_Ga in β-Ga₂O₃", "note": "It lies on site 2 of Ga's 2 kinds (6 O at a mean 2.00 Å in the crystal). Its own record has further notes. HSE06's rests on an extended curve."}, {"member": "W_Zr in monoclinic ZrO₂", "note": "HSE06's, DD-r²SCAN's, HISS's and r²SCAN's rest on an extended curve."}, {"member": "W_Al in wurtzite AlN", "note": "Its own record has further notes. HSE06's is over 2.5. r²SCAN's rests on an extended curve."}, {"member": "W_Hf in Hf₀.₅Zr₀.₅O₂ in hafnia's polar orthorhombic form, with Hf and Zr in alternate (001) planes", "note": "HSE06's, DD-r²SCAN's, HISS's and r²SCAN's rest on an extended curve."}, {"member": "W_Hf in monoclinic HfO₂", "note": "HSE06's, DD-r²SCAN's, HISS's and r²SCAN's rest on an extended curve."}, {"member": "W_Hf in polar orthorhombic HfO₂", "note": "HSE06's, DD-r²SCAN's, HISS's and r²SCAN's rest on an extended curve."}, {"member": "W_Al in α-Al₂O₃", "note": "Its own record has further notes. "}]}]}